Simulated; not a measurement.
{"formula": "Sr4CaMn2O6S2", "space_group": "P-4m2", "property": "Bader charges", "method": {"name": "r²SCAN, with Bader's analysis of the density", "program": "our DFT code", "known_error": "In our tests on over 100 crystals, our DFT code's and VASP's mean charges of an element differed by 0.01 e in the median, and by about 0.3 e at most, in perchlorates, where our DFT code's match a calculation with all the electrons."}, "notes": ["Sites are numbered by element in the order of the structure's list, and are given only where an element's atoms differ by 0.05 e or more.", "A Bader charge is not an oxidation state: in a salt it's usually smaller, and in an alloy it also counts how the atoms share the space.", "Our own script averages the atoms' charges, and gives any maximum of the density on a bond between two like atoms of a non-metal or metalloid to those atoms.", "Electrons between the atoms, as in an electride, count as an atom's unless the density has a maximum there.", "The remaining notes are on the crystal's structure and ground state.", "Without a U, r²SCAN can turn an insulating oxide or halide with moments into a metal.", "r²SCAN can give a metal moments that are too large, or that the real one lacks, and can choose the wrong order."], "caution": "The crystal's structure or ground state is in some doubt; see the notes after the results.", "values": {"mean_charges_e": {"Sr": 1.57, "Ca": 1.47, "Mn": 1.7, "O": -1.36, "S": -1.5}, "charges_of_unlike_sites_e": {"O1": -1.33, "O2": -1.33, "O3": -1.42}, "mean_basin_volumes_Å3": {"Sr": 16.7, "Ca": 15.2, "Mn": 8.6, "O": 13.7, "S": 35.1}}, "structure": {"cell": {"a": 3.86, "c": 16.893}, "sites": [["Sr", "2g", 0, 0.5, 0.2041], ["Sr", "2g", 0, 0.5, 0.4199], ["Ca", "1a", 0, 0, 0], ["Mn", "2g", 0, 0.5, 0.6821], ["O", "2e", 0, 0, 0.3015], ["O", "2f", 0.5, 0.5, 0.3017], ["O", "2g", 0, 0.5, 0.5652], ["S", "2g", 0, 0.5, 0.8882]], "relaxed_in": "r²SCAN", "starting_structure": "a calculated one from the Materials Project"}, "ground_state": {"method": "r²SCAN", "program": "our DFT code", "energy_above_hull_meV_per_atom": 93, "magnetic_order": "ferromagnetic", "kind_of_order_is_decided_in_this_method": false}, "notes_on_the_results": {"notes": ["The remaining notes are on the crystal's structure and ground state.", "The magnetic order is undecided, since the lowest states are too close to rank with confidence.", "The ground state's Fermi level lies about 0.8 eV above a gap of about 0.4 eV, with 2 electrons between them for every 15 atoms."]}, "run_times": {"this_property": ["Our DFT code, r²SCAN single point with Bader charges (15 atoms, 392 k-points, spin-polarised): 38 s on 16 vCPUs (AMD EPYC)."]}}